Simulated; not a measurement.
{"formula": "TaMn2Pd8", "space_group": "C2/m", "property": "electric field gradients and quadrupole couplings", "method": {"name": "r²SCAN", "program": "our DFT code", "known_error": "In our tests on 74 crystals, none a known magnet or with a U, 83 quadrupole couplings lay typically 10% from the measured ones, but small ones can be far off, and in four salts with nearly degenerate d orbitals Fe's Mössbauer splittings were mostly 1.6 to 3 times too large."}, "notes": ["The gradients are for atoms at rest. Vzz is the tensor's principal value of largest size. A coupling is the size of eQVzz/h, for the isotope's tabulated quadrupole moment Q (Stone, IAEA, INDC(NDS)-0833, 2021). A site's number counts its element's sites in the structure's order.", "Spin–orbit coupling is left out, which can move the gradients at and beside Ta. In our tests it moved some heavy elements' by next to nothing, and Bi's in Bi₂Se₃ by over half.", "The gradients are those of the magnetic state, whose order, uneven filling of the orbitals or slight distortion can give a site a gradient or an asymmetry that the structure's symmetry forbids. Where it makes a site's atoms differ, the largest is given. An NQR line leaves out the hyperfine field of that order, which would split it.", "The remaining notes are on the crystal's structure and ground state.", "r²SCAN can give a metal moments that are too large, or that the real one lacks, and can choose the wrong order."], "caution": "Some of these results are doubtful; see the notes after them.", "values": {"sites": {"Ta": {"Vzz_1e21_V_per_m2": 3.0, "asymmetry": 0.63, "isotope": "181Ta", "quadrupole_coupling_size_MHz": 230, "highest_NQR_line_MHz": 47.2}, "Mn": {"Vzz_1e21_V_per_m2": -1.34, "asymmetry": 0.97, "Vzz_axis": "at 35° to its shortest bond (to Pd)", "isotope": "55Mn", "quadrupole_coupling_size_MHz": 10.7, "highest_NQR_line_MHz": 2.85}, "Pd1": {"Vzz_1e21_V_per_m2": 4.6, "asymmetry": 0.53, "isotope": "105Pd", "quadrupole_coupling_size_MHz": 73.4, "highest_NQR_line_MHz": 21.0}, "Pd2": {"Vzz_1e21_V_per_m2": 4.61, "asymmetry": 0.61, "isotope": "105Pd", "quadrupole_coupling_size_MHz": 73.6, "highest_NQR_line_MHz": 20.8}, "Pd3": {"Vzz_1e21_V_per_m2": -7.76, "asymmetry": 0.46, "isotope": "105Pd", "quadrupole_coupling_size_MHz": 124, "highest_NQR_line_MHz": 35.7}, "Pd4": {"Vzz_1e21_V_per_m2": -5.6, "asymmetry": 0.35, "isotope": "105Pd", "quadrupole_coupling_size_MHz": 89.4, "highest_NQR_line_MHz": 26.2}}}, "structure": {"cell": {"a": 14.024, "b": 3.959, "c": 6.2, "beta": 106.19}, "sites": [["Ta", "2a", 0, 0, 0], ["Mn", "4i", 0.2765, 0, 0.3569], ["Pd", "4i", 0.0951, 0, 0.4509], ["Pd", "4i", 0.1806, 0, 0.9176], ["Pd", "4i", 0.3626, 0, 0.8164], ["Pd", "4i", 0.4562, 0, 0.2711]], "relaxed_in": "r²SCAN", "starting_structure": "a calculated one from the Alexandria database"}, "ground_state": {"method": "r²SCAN", "program": "our DFT code", "energy_above_hull_meV_per_atom": 60, "magnetic_order": "antiferromagnetic"}, "notes_on_the_results": {"notes": ["By Löwdin's projections, Mn's d orbitals hold 5.42 electrons, and dxy + dx²−y² − (dxz + dyz)/2 − dz² is −0.02, with z along the axis of Vzz. These counts move charge from anions to cations, so they compare only between sites with like neighbours, and to about 0.03 electron. A positive imbalance makes Vzz more positive, but uneven p orbitals, which aren't counted, often outweigh it.", "The gradient at Pd1, Pd2, Pd3 and Pd4 is what is left of large parts that cancel. In our repeats of gradients over 0.3 × 10²¹ V/m² that passed our other checks, our DFT code's and VASP's sizes differed by over a quarter at 3 of 36 sites of Pd and 12 of 55 of Pt.", "At Ta, Pd1, Pd2, Pd3 and Pd4, a coarser mesh of k-points may change the gradient by up to a quarter, or by 0.04 × 10²¹ V/m² where it is small.", "Where the asymmetry is near 1, Vzz's sign and axis say little."]}, "run_times": {"this_property": ["Our DFT code, r²SCAN single point with electric field gradients, 2 runs (22 atoms, spin-polarised): 1.9 min (280 k-points) and 3.9 min (576 k-points) on 16 vCPUs (Intel Xeon).", "Our DFT code, r²SCAN single point (22 atoms, 320 k-points, spin-polarised): 3.3 min on 16 vCPUs (Intel Xeon).", "Together these used 2.4 vCPU-hours."]}}